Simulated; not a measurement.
{"formula": "Mg8AuZn2", "space_group": "Immm", "property": "relaxed structure and formation energy", "method": {"name": "r²SCAN", "program": "dft", "known_error": "On alloys and other crystals with few anions or none in our tests, it missed measured formation enthalpies by 0.05 eV per atom and volumes by 1.5% on average. Its competing phases and elements may have used any of our builds. Put on one zero, their energies agreed within 0.13 meV per atom in nine of ten, but about one magnetic run in fifty ended in another state."}, "notes": ["A learned potential took the relaxation's first steps, and DFT finished it. No distortion of lower symmetry was looked for, except any that an order of spins or orbitals brings, so the crystal may be unstable against one.", "The values with spin–orbit coupling rest on a further run, with no atom moved. All the others leave it out.", "The hull is built from a list of measured and predicted phases of these elements, in the same method. Most of those were relaxed by a learned potential and then loosely by DFT, which in a few left the potential's cell as it was.", "In our tests the cohesive energies of 22 transition metals missed by 0.4 eV per atom on average, and a compound carries its elements' errors in proportion.", "The states at the Fermi level are averaged over about 0.1 eV.", "A label such as Mg1 counts that element's sites, in the structure's order.", "The formation energy is relative to hcp Mg, fcc Au and hcp Zn.", "Our list of phases has no other structure of this formula, so none was compared."], "values": {"formation_energy_eV_per_atom": -0.163, "energy_above_hull_meV_per_atom": 40, "cohesive_energy_eV_per_atom": 1.99, "band_gap_eV": 0.0, "states_at_fermi_level_per_eV_per_atom": 0.27, "unenhanced_sommerfeld_coefficient_mJ_per_K2_per_mol_of_atoms": 0.65, "density_g_per_cm3": 4.04, "volume_Å3_per_atom": 19.5, "magnetic_order": "none", "formation_energy_with_spin_orbit_eV_per_atom": -0.168, "band_gap_with_spin_orbit_eV": 0.0, "states_at_fermi_level_with_spin_orbit_per_eV_per_atom": 0.27, "dimensions_of_bonding": 3, "is_polar": false, "nearest_neighbours_Å": {"Mg–Zn": 2.8, "Mg–Au": 2.82, "Mg–Mg": 2.94}, "neighbours": {"Mg1": "2 Zn at 2.90 Å, 7 Mg (2 at 2.94, 1 at 3.01 and 4 at 3.08 Å) and 2 Au at 3.03 Å", "Mg2": "8 Mg (2 at 2.94, 4 at 2.97 and 2 at 2.98 Å), 2 Zn at 3.10 Å and 2 Au at 3.13 Å", "Mg3": "3 Zn (2 at 2.80 and 1 at 2.91 Å), 1 Au at 2.82 Å and 6 Mg at 2.97 to 3.19 Å", "Au": "12 Mg (4 at 2.82, 4 at 3.03 and 4 at 3.13 Å) [cuboctahedron]", "Zn": "10 Mg at 2.80 to 3.10 Å"}, "lowest_mixture_of_other_formulas": [{"formula": "Mg3Au", "space_group": "P6_3cm", "share_of_atoms": 0.364, "formation_energy_eV_per_atom": -0.434, "structure_is_from": "the Materials Project"}, {"formula": "Mg", "share_of_atoms": 0.364}, {"formula": "MgZn2", "space_group": "P6_3/mmc", "share_of_atoms": 0.273, "formation_energy_eV_per_atom": -0.165, "structure_is_from": "the Materials Project"}], "energy_above_that_mixture_meV_per_atom": 40}, "structure": {"cell": {"a": 4.544, "b": 7.007, "c": 13.475}, "sites": [["Mg", "4g", 0, 0.2852, 0], ["Mg", "4i", 0, 0, 0.1596], ["Mg", "8l", 0, 0.2273, 0.3462], ["Au", "2b", 0, 0.5, 0.5], ["Zn", "4j", 0.5, 0, 0.3165]], "relaxed_in": "r²SCAN", "before_relaxation": {"source": "a calculated one from the Alexandria database", "space_group": "Immm", "cell": {"a": 4.543, "b": 7.164, "c": 13.496}, "sites": [["Mg", "4g", 0, 0.291, 0], ["Mg", "4i", 0, 0, 0.1562], ["Mg", "8l", 0, 0.2244, 0.3455], ["Au", "2b", 0, 0.5, 0.5], ["Zn", "4j", 0.5, 0, 0.3142]]}}, "notes_on_the_results": {"notes": ["No moments survive from a start with parallel spins."]}, "run_times": {"relaxation_and_ground_state": ["The learned potential PET-MAD, first guess at the structure, which DFT may not use (11 atoms): 12 s on 4 vCPUs (AMD EPYC).", "r²SCAN single point, 4 runs (11 atoms): from 14 s (144 k-points, light settings) to 33 s (432 k-points) on 4 vCPUs (Intel Xeon), summing to 88 s.", "r²SCAN relaxation, 2 runs (11 atoms): 6 s (192 k-points, 6 steps) and 24 s (432 k-points, 7 steps) on 16 vCPUs.", "r²SCAN single point with band energies (11 atoms, 192 k-points, bands at 175 k-points): 7 s on 16 vCPUs (AMD EPYC).", "r²SCAN single point with density of states (11 atoms, 135 k-points, 1,080-point k-mesh for the density of states): 7 s on 16 vCPUs (AMD EPYC).", "r²SCAN+SOC single point with density of states (11 atoms, 135 k-points, 1,080-point k-mesh for the density of states): 48 s on 16 vCPUs (Intel Xeon).", "Together these used 31 vCPU-minutes."]}}